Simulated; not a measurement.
{"formula": "Mg2Pt5GaB2", "space_group": "P4/mbm", "property": "plasma frequency and Fermi velocity", "method": {"name": "r²SCAN", "program": "The DFT code and BoltzTraP2 26.3.1", "known_error": "In our tests on 28 metals, its plasma frequencies missed the measured ones by 13% in the median and were mostly too high, most of all in the magnets Fe and FeSn, at 1.7 and 2.6 times the measured."}, "notes": ["BoltzTraP2 interpolated the bands from 518 irreducible k-points. The sums over the Fermi surface are at 300 K, without spin–orbit coupling. The plasma frequency is Drude's, unscreened. All electrons are taken to have one mean free path λ, which isn't calculated. Correlations that make electrons heavier are left out."], "values": {"plasma_frequency_eV": 4.73, "rms_fermi_velocity_1e5_m_per_s": 6.12, "resistivity_times_mean_free_path_1e-16_ohm_m2": 15.1, "lowest_plasma_frequency_eV": 3.38, "highest_plasma_frequency_eV": 6.66, "resistivity_times_mean_free_path_along_best_axis_1e-16_ohm_m2": 8.48, "resistivity_times_mean_free_path_along_worst_axis_1e-16_ohm_m2": 24.7}, "structure": {"cell": {"a": 9.24, "c": 3.204}, "sites": [["Mg", "4g", 0.1746, 0.6746, 0], ["Pt", "2c", 0, 0.5, 0.5], ["Pt", "8j", 0.0737, 0.2136, 0.5], ["Ga", "2a", 0, 0, 0], ["B", "4g", 0.3744, 0.8744, 0]], "relaxed_in": "r²SCAN", "starting_structure": "a calculated one from the Alexandria database"}, "ground_state": {"method": "r²SCAN", "program": "dft", "energy_above_hull_meV_per_atom": 55, "magnetic_order": "none"}, "notes_on_the_results": {"notes": ["The plasma frequency is 3.38 eV in the ab plane and 6.66 along c, with a root mean square of 4.73. On their own k-mesh, these sums have 0.31 states per eV and atom at the Fermi level.", "The resistivity times λ is 24.7 × 10⁻¹⁶ Ω m² in the ab plane and 8.48 along c, with a harmonic mean of 15.1."]}, "run_times": {"this_property": ["r²SCAN single point with band energies, 7 runs (20 atoms, 162 k-points): from 17 s (bands at 45 k-points) to 83 s (bands at 320 k-points) on 16 vCPUs (Intel Xeon), summing to 4.9 min.", "BoltzTraP2, band interpolation and Boltzmann transport, 4 runs (20 atoms, 10 bands): from 3 s (45 irreducible k-points) to 8 s (518 irreducible k-points) on 4 vCPUs (AMD EPYC), summing to 20 s.", "Together these used 80 vCPU-minutes."]}}